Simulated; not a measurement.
{"formula": "Pd3In", "space_group": "I4/mmm", "property": "optical response and colour of a metal", "method": {"name": "r²SCAN", "program": "dft", "known_error": "In our tests on 21 metals, its reflectance near 633 nm missed the measured one by 4 percentage points in the median, but by 19 to 28 in copper, TiN and AuAl₂, and in an earlier test by 38 in VN."}, "notes": ["The spectrum is that of independent particles, without local fields or spin–orbit coupling. The free electrons' damping isn't calculated, but taken as 0.1 eV. The transitions between bands are smeared by 0.1 eV, and their lifetimes, which would smooth peaks and dips, are left out.", "A reflectance is a flat surface's at normal incidence, and the colour is that of its mirror reflection in daylight. They and ε are means over polarisations. The film is free-standing and has that mean ε, and the sunlight is AM1.5G. The sphere is far smaller than the wavelength, and a value for a range is a mean over photon energy.", "The lowest plasmon is taken as the first energy at which ε₁ rises through zero with an ε₂ under 2, or under 5 if that zero is sharp."], "caution": "The crystal's structure or ground state is in some doubt; see the notes after the results.", "structure": {"cell": {"a": 4.122, "c": 7.527}, "sites": [["Pd", "2a", 0, 0, 0], ["Pd", "4d", 0, 0.5, 0.25], ["In", "2b", 0, 0, 0.5]], "relaxed_in": "r²SCAN", "starting_structure": "a calculated one from the Materials Project"}, "values": {"unscreened_plasma_energy_of_free_electrons_eV": 5.92, "least_unscreened_plasma_energy_over_polarisations_eV": 5.59, "polarisation_of_plasmon_and_onset": "along c", "lowest_plasmon_eV": null, "interband_onset_eV": null, "reflectance_percent": {"450 nm": 57, "550 nm": 62, "633 nm": 63, "650 nm": 63}, "permittivity_at_633_nm": {"ε1": -8.3, "ε2": 21}, "interband_ε2": {"0.5 eV": 19, "0.75 eV": 18, "1 eV": 21, "1.25 eV": 27, "1.5 eV": 29, "2 eV": 20, "3 eV": 9.2, "5 eV": 5.0}, "plasmonic_quality_−ε1/ε2_at_633_nm": 0.4, "colour_CIELAB": {"L*": 83, "a*": -1, "b*": 5, "C*": 5}, "sunlight_absorbed_by_an_opaque_piece_percent": 36, "daylight_through_a_10_nm_film_percent": 25, "width_of_hyperbolic_range_eV": 0.0, "absorption_of_a_small_sphere_in_water_um2_per_um3": {"400 to 700 nm": 20, "700 to 1350 nm": 5.1}, "mean_interband_ε2_from_800_to_2500_nm": 23}, "ground_state": {"method": "r²SCAN", "program": "dft", "energy_above_hull_meV_per_atom": 6, "magnetic_order": "none"}, "notes_on_the_results": {"notes": ["The free electrons' plasma energy is 5.92 eV (5.6 across c and 6.5 along c). The plasmon is given for light polarised along c, where the crystal conducts best. That polarisation's ε₁ first rises through zero at 5.44 eV, but with an ε₂ of 4.7 that is too damped to count as a plasmon. With such a loss a zero counts only if its width is under a fifth of its energy, and this one's is more than that energy. That polarisation has no plasmon up to 24 eV.", "Up to 8 eV, the mean ε₂ of the transitions between bands has a local peak of 29 at 1.4 eV. For light polarised along c, the ε₂ of the transitions between bands is already over 1 at 0.3 eV, the lowest energy that is looked at, so no onset is given.", "At 633 nm, depending on the polarisation, it reflects 65% across c and 59% along c, a contrast of 5 points by the unrounded values.", "The absorption of a small sphere of it in water has no strong, clear peak between 0.5 and 5 eV, but rises to 82 μm² per μm³ by 5 eV. The sphere's plasmon needs ε₁ near −3.5 and a small ε₂.", "From 7.07 eV to 7.65 eV, ε₁ is negative for one polarisation and positive for another, and that is the widest of several such stretches. But to count as hyperbolic it has to be larger in size than ε₂ in both, and no such range is 0.05 eV wide. Within that stretch it comes nearest at 7.52 eV, where ε is 0.68 + 3.5i across c and −0.14 + 3.6i along c.", "The remaining notes are on the crystal's structure and ground state.", "The crystal lies 6 meV per atom above another structure of this formula, one from the Materials Project in space group I4/mmm too but with its atoms arranged differently."]}, "run_times": {"this_property": ["r²SCAN single point with independent-particle optics (4 atoms, 972 k-points, 35 empty bands): 7.8 min on 4 vCPUs (AMD EPYC)."]}}